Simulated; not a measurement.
{"formula": "Sc3Te2Se2", "space_group": "C2/m", "property": "optical response and colour of a metal", "method": {"name": "r²SCAN+rVV10", "program": "dft", "known_error": "In our tests on 21 metals, its reflectance near 633 nm missed the measured one by 4 percentage points in the median, but by 19 to 28 in copper, TiN and AuAl₂, and in an earlier test by 38 in VN."}, "notes": ["The spectrum is that of independent particles, without local fields or spin–orbit coupling. The free electrons' damping isn't calculated, but taken as 0.1 eV. The transitions between bands are smeared by 0.1 eV, and their lifetimes, which would smooth peaks and dips, are left out.", "A reflectance is a flat surface's at normal incidence, and the colour is that of its mirror reflection in daylight. They and ε are means over polarisations. The film is free-standing and has that mean ε, and the sunlight is AM1.5G. The sphere is far smaller than the wavelength, and a value for a range is a mean over photon energy.", "The lowest plasmon is taken as the first energy at which ε₁ rises through zero with an ε₂ under 2, or under 5 if that zero is sharp. The strongest peak of energy loss can lie far higher."], "structure": {"cell": {"a": 13.585, "b": 4.021, "c": 6.792, "beta": 104.92}, "sites": [["Sc", "2a", 0, 0, 0], ["Sc", "4i", 0.2535, 0, 0.739], ["Te", "4i", 0.3851, 0, 0.1595], ["Se", "4i", 0.1361, 0, 0.359]], "relaxed_in": "r²SCAN+rVV10", "starting_structure": "a calculated one from the Alexandria database"}, "values": {"unscreened_plasma_energy_of_free_electrons_eV": 2.9, "least_unscreened_plasma_energy_over_polarisations_eV": 2.62, "polarisation_of_plasmon_and_onset": "in the direction in which the crystal conducts best", "lowest_plasmon_eV": 1.11, "interband_onset_eV": null, "width_of_clear_window_above_plasmon_eV": 0.0, "reflectance_percent": {"450 nm": 33, "550 nm": 30, "633 nm": 28, "650 nm": 28}, "permittivity_at_633_nm": {"ε1": 9.5, "ε2": 3.9}, "interband_ε2": {"0.5 eV": 8.9, "0.75 eV": 4.7, "1 eV": 2.0, "1.25 eV": 1.4, "1.5 eV": 1.2, "2 eV": 4.0, "3 eV": 8.3, "5 eV": 7.2}, "colour_CIELAB": {"L*": 62, "a*": -2, "b*": -4, "C*": 5}, "sunlight_absorbed_by_an_opaque_piece_percent": 69, "daylight_through_a_10_nm_film_percent": 53, "width_of_hyperbolic_range_eV": 0.0, "absorption_of_a_small_sphere_in_water_um2_per_um3": {"400 to 700 nm": 8.6, "700 to 1350 nm": 7.8}, "mean_interband_ε2_from_800_to_2500_nm": 3.1}, "ground_state": {"method": "r²SCAN+rVV10", "program": "dft", "energy_above_hull_meV_per_atom": 24, "magnetic_order": "none"}, "notes_on_the_results": {"notes": ["The free electrons' plasma energy is 2.90 eV (3.1 along b, 3.0 at 52° from a and 2.6 at 37° from c). The plasmon is given for light polarised in the direction in which the crystal conducts best. With the transitions between bands, the lowest plasmon lies at 1.11 eV, where that polarisation's ε₁ rises through zero and ε₂, with the free electrons' part, is 2.3. With such a loss a zero counts only if its width is under a fifth of its energy, and this one's width is 0.21 eV, which depends on the assumed damping.", "Up to 8 eV, the mean ε₂ of the transitions between bands has a local peak of 9.4 at 4.1 eV. For light polarised in the direction in which the crystal conducts best, the ε₂ of the transitions between bands is already over 1 at 0.3 eV, the lowest energy that is looked at, so no onset is given. It is over 1 at the plasmon, so no clear window, in which it would stay under 1, opens there.", "At 633 nm, depending on the polarisation, the reflectance runs from 27 to 29%, a contrast of 3 points by the unrounded values.", "Between 0.5 and 5 eV, a small sphere of it in water absorbs with its most prominent peak at 0.99 eV, where its cross-section for each volume is 25 μm² per μm³ and ε is −3.0 + 2.6i for the polarisation that absorbs most. By 5 eV that cross-section has risen further, to 50. The sphere's plasmon needs ε₁ near −3.5 and a small ε₂.", "From 6.86 eV to 7.43 eV, ε₁ is negative for one polarisation and positive for another, and that is the widest of several such stretches. But to count as hyperbolic it has to be larger in size than ε₂ in both, and no such range is 0.05 eV wide. Within that stretch it comes nearest at 7.04 eV, where ε is −0.43 + 5.0i along b and 1.0 + 5.6i at 47° from c.", "The remaining notes are on the crystal's structure and ground state.", "Another structure of this formula, one from Alexandria in space group C2/m too but with its atoms arranged differently, lies 8 meV per atom below the crystal."]}, "run_times": {"this_property": ["r²SCAN+rVV10 single point with independent-particle optics (7 atoms, 392 k-points, 65 empty bands): 14 min on 16 vCPUs (AMD EPYC)."]}}